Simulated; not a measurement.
{"formula": "TlY2F7", "space_group": "Cmmm", "property": "spin–orbit splittings at the band edges", "method": {"name": "r²SCAN with spin–orbit coupling", "program": "dft", "known_error": "In our tests on 11 semiconductors with no atom heavier than tellurium, r²SCAN's split-off energies were typically 5% under the measured ones (in Carrier and Wei, arXiv:cond-mat/0403409), while its gaps are usually too narrow, and its spin splittings have had only one test against measurement (Sakano et al., arXiv:1205.3005)."}, "notes": ["The bands, and so the gap, were made self-consistent with spin–orbit coupling, with no atom moved.", "The crystal has an inversion, which with time reversal keeps every level twofold, so no band's spins are split.", "Coordinates of k are in the reciprocal axes of the conventional cell.", "The remaining notes are on the crystal's structure and ground state.", "The gap of a halide in r²SCAN is typically 25 to 35% too narrow, by our tests.", "With spin–orbit coupling a gap in r²SCAN is usually too narrow, so it needn't be nearer the real one than the gap without."], "values": {"r²SCAN_gap_without_the_coupling_eV": 5.82, "r²SCAN_gap_with_the_coupling_eV": 5.52, "valence_top_at": "zone-boundary point k = (0, 1, 0.5)", "conduction_bottom_at": "zone-boundary point k = (0.5, 0.5, 0)", "valence_spin_splitting_meV": 0, "valence_spin_splitting_coefficient_α_eV_Å": 0, "conduction_spin_splitting_meV": 0, "conduction_spin_splitting_coefficient_α_eV_Å": 0}, "structure": {"cell": {"a": 7.008, "b": 11.289, "c": 4.347}, "sites": [["Tl", "2a", 0, 0, 0], ["Y", "4j", 0, 0.3067, 0.5], ["F", "2c", 0.5, 0, 0.5], ["F", "4i", 0, 0.2925, 0], ["F", "8q", 0.1891, 0.1446, 0.5]], "relaxed_in": "r²SCAN", "starting_structure": "a calculated one, made by putting other elements into a structure from the Materials Project or the Crystallography Open Database and relaxing it with the learned potential PET-OMat"}, "ground_state": {"method": "r²SCAN", "program": "dft", "energy_above_hull_meV_per_atom": 37, "magnetic_order": "none"}, "notes_on_the_results": {"notes": ["Without the coupling, the conduction edge at the zone-boundary point k = (0.5, 0.5, 0) has three levels within 1.98 eV. With it, the second pair of levels there lies 1.25 eV higher than the first, and the third 2.29 eV higher. The closest fit to one threefold level has a split-off energy of 995 meV. That doesn't count as a value, since levels so far apart may be unrelated, and fit by chance.", "Without the coupling, the valence edge isn't a threefold level that lies clear of the other bands, so it gets no split-off energy."]}, "run_times": {"this_property": ["r²SCAN+SOC single point with band energies (10 atoms, 48 k-points, with a search for the band edges over many further k-points): 18 s on 16 vCPUs (Intel Xeon)."]}}